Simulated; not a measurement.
{"formula": "MgZn3S4", "space_group": "P-43m", "property": "point defect", "of": {"defect": "Li on Mg's site"}, "method": {"name": "HSE06 supercell at one k-point, with the atoms held where r²SCAN left them after a search in PBEsol, and corrected for its size", "program": "VASP 6.6.1, with our DFT code for the band gap and the permittivities, and pydefect 0.10.1 for the correction", "known_error": "Only two deep acceptors' levels were checked, which were 0.06 and 0.13 eV deeper than measured; it binds localised holes less deeply than our study in r²SCAN, by up to 2 eV in the widest gaps."}, "notes": ["This Li has no valence electron left to give once the defect's charge is −1, so at +1 the further holes are on the host's atoms. Only the nearest neighbours are listed, so longer bonds may be left out.", "The remaining notes are on the crystal's structure and ground state.", "The gap in r²SCAN is typically 20 to 30% too narrow, by our tests."], "caution": "Some of these results are doubtful; see the notes after them.", "values": {"host_band_gap_eV": 3.57, "stable_charges": null, "transition_levels": [{"charges": "+1/-1", "above_valence_band_eV": null, "below_conduction_band_eV": null}]}, "structure": {"cell": {"a": 5.458}, "sites": [["Mg", "1a", 0, 0, 0], ["Zn", "3c", 0, 0.5, 0.5], ["S", "4e", 0.2562, 0.2562, 0.2562]], "relaxed_in": "r²SCAN", "starting_structure": "a calculated one from the Materials Project"}, "ground_state": {"method": "r²SCAN", "program": "our DFT code", "energy_above_hull_meV_per_atom": 19, "magnetic_order": "none"}, "notes_on_the_results": {"notes": ["Charges from +3 to −1 were calculated, in a supercell of 48 atoms whose images lie 9.5 Å apart. There, at one mean-value k-point, away from Γ, VASP relaxed 15 defect structures with PBEsol, and then, with r²SCAN, the best at each charge that the defect held. A relaxation stops, often at its first step in the second functional, once it is predicted to gain under 4 meV more in the first or 8 meV in the second, and that gain is counted. One that runs out of steps may have up to 50 meV left. The size correction (after Kumagai and Oba) uses a static permittivity of 8.0.", "VASP then ran HSE06 on four of the defect's structures and on the perfect cell, with the atoms held. Those are the states that were stable in r²SCAN or might become so, and the hybrid hasn't tested any other charge. The valence-band top is the perfect cell's highest level, moved by r²SCAN's step from its k-point to the true top, and the gap of 3.6 eV is HSE06's by our DFT code.", "As the Fermi level rises through the gap, the defect's charge seems to go from +1 to −1. (+1/−1) isn't settled: at a charge of 0, the study in r²SCAN, with self-interaction taken out, traps its hole, and the hybrid binds it less than that study does, and by under 0.6 eV if at all, on a structure from that study. Whatever that state's energy, the charges +1 and −1 cross 0.53 eV above the valence-band top and 3.04 eV below the conduction-band bottom, so the acceptor level is at least that deep. The charge of +1 may not be stable at all, since the state at a charge of 0 may lie lower.", "Counting from the valence-band top, the study from r²SCAN's energies, in the same gap, has (+1/0) unsettled at 0.29 eV; (0/−1) at 0.58 eV. That study's energy at a charge of 0 isn't plain r²SCAN's, whose self-interaction tends to spread a carrier. The trapped hole's energy is taken from its orbital, as calculated in the same structure without that carrier.", "At a charge of −1, it has 4 S at 2.37 Å, where Mg had 4 S at 2.42 Å. At a charge of +1, it has 4 S at 2.26 to 2.38 Å, where Mg had 4 S at 2.42 Å, and lies 0.4 Å off the site, and 2 S atoms have moved 1.0 Å off their sites, and two S have formed a bond of 2.12 Å.", "With self-interaction taken out, the study in r²SCAN traps a hole 0.58 eV from the valence-band top, at a charge of 0. Methods can differ by half an eV or more on such a carrier, even on one structure.", "These further numbers aren't settled. A state at a charge of 0 isn't counted, since a carrier is bound less than in r²SCAN with its self-interaction taken out. If it is counted, then by HSE06's own states, at +1, 0 and −1, the metastable (0/−1) lies 0.22 eV above the valence-band top.", "HSE06 often makes so wide a gap too narrow, by a few tenths of an eV or, in the widest, by over 2 eV, so levels may lie further from one edge or both than is given, and one just inside the true gap may be missed."]}, "run_times": {"this_property": ["Our DFT code, r²SCAN single point (8 atoms, 54 k-points): 6 s on 4 vCPUs (AMD EPYC).", "Our DFT code, HSE06 single point with band energies (8 atoms, 54 k-points, bands at 1 k-point): 13 s on 16 vCPUs (AMD EPYC).", "Our DFT code, r²SCAN single point with band energies (8 atoms, 108 k-points, bands at 4 k-points): 4 s on 4 vCPUs (AMD EPYC).", "Our DFT code, r²SCAN DFPT Γ-point phonons, permittivity and Born charges with their ground state (8 atoms, 5×5×5 k-mesh, further k-points of its own for the field's response): 27 s on 16 vCPUs (Intel Xeon).", "pydefect, finite-size charge corrections, 21 runs: 2 to 3 s each on 4 vCPUs (Intel Xeon), summing to 46 s.", "Its runs, timed or not, include those on the perfect crystal, and the semilocal search for the defect's structures."]}}